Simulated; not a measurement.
{"formula": "HfAg4Zn5", "space_group": "P4/mmm", "property": "Bader charges", "method": {"name": "r²SCAN, with Bader's analysis of the density", "program": "our DFT code", "known_error": "In our tests on over 100 crystals, our DFT code's and VASP's mean charges of an element differed by 0.01 e in the median, and by about 0.3 e at most, in perchlorates, where our DFT code's match a calculation with all the electrons."}, "notes": ["Sites are numbered by element in the order of the structure's list, and are given only where an element's atoms differ by 0.05 e or more.", "A Bader charge is not an oxidation state: in a salt it's usually smaller, and in an alloy it also counts how the atoms share the space.", "Our own script averages the atoms' charges, and gives any maximum of the density on a bond between two like atoms of a non-metal or metalloid to those atoms.", "Electrons between the atoms, as in an electride, count as an atom's unless the density has a maximum there.", "The values leave out spin–orbit coupling."], "values": {"mean_charges_e": {"Hf": 0.99, "Ag": -0.31, "Zn": 0.05}, "charges_of_unlike_sites_e": {"Zn1": 0.3, "Zn2": -0.33, "Zn3": 0.3}, "mean_basin_volumes_Å3": {"Hf": 16.6, "Ag": 17.9, "Zn": 14.3}}, "structure": {"cell": {"a": 3.044, "c": 17.209}, "sites": [["Hf", "1a", 0, 0, 0], ["Ag", "2g", 0, 0, 0.2077], ["Ag", "2g", 0, 0, 0.4029], ["Zn", "1d", 0.5, 0.5, 0.5], ["Zn", "2h", 0.5, 0.5, 0.1108], ["Zn", "2h", 0.5, 0.5, 0.3049]], "relaxed_in": "r²SCAN", "starting_structure": "a calculated one from the Alexandria database"}, "ground_state": {"method": "r²SCAN", "program": "our DFT code", "energy_above_hull_meV_per_atom": 46, "magnetic_order": "none"}, "run_times": {"this_property": ["Our DFT code, r²SCAN single point with Bader charges (10 atoms, 512 k-points): 27 s on 4 vCPUs (AMD EPYC)."]}}